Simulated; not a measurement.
{"formula": "CrTaF6", "space_group": "Fm-3m", "property": "band gap", "method": {"name": "HSE06, without phonons or spin–orbit coupling", "program": "dft", "known_error": "In our tests on 44 magnetic insulators of 3d metals, HSE06 missed the measured gap, mostly an edge of absorption, by 0.7 eV on average, and was usually too wide."}, "notes": ["Whether the gap is direct is judged in the zone of the magnetic cell, which is twice as large as the crystal's primitive cell and folds its bands.", "HSE06 can hold up moments and open a false gap in a compound that is really a metal, as many with one d electron or a mixed valence are.", "HSE06 with spin–orbit coupling isn't set up here for magnets.", "Spin–orbit coupling, which is left out, may change this gap.", "The remaining notes are on the crystal's structure and ground state.", "The ground state's two gaps alone don't show whether spin–orbit coupling has inverted the bands.", "r²SCAN+U can choose the wrong magnetic order, or give one to a crystal that really has none."], "caution": "The crystal's structure or ground state is in some doubt; see the notes after the results.", "structure": {"cell": {"a": 8.435}, "sites": [["Cr", "4a", 0, 0, 0], ["Ta", "4b", 0.5, 0.5, 0.5], ["F", "24e", 0.2722, 0, 0]], "relaxed_in": "r²SCAN+U (U = 1 eV on Cr)", "starting_structure": "a calculated one from the Alexandria database"}, "values": {"band_gap_eV": 0.9, "gap_type": "direct", "least_direct_gap_eV": 0.9, "band_gap_with_spin_orbit_eV": null, "sizes_of_the_largest_moments_within_atomic_spheres_μB": {"Cr": 3.98}}, "ground_state": {"method": "r²SCAN+U", "program": "dft", "energy_above_hull_meV_per_atom": 164, "band_gap_eV": 0.23, "band_gap_with_spin_orbit_eV": 0.14, "magnetic_order": "antiferromagnetic"}, "notes_on_the_results": {"notes": ["The remaining notes are on the crystal's structure and ground state.", "Another structure of this formula, one built by analogy in space group I4/mmm, lies 50 meV per atom below the crystal.", "The lowest calculated mixture of competing phases rests on the fitted energy of Cr, with which that metal's compounds are usually off by 0.1 eV for each of its atoms, and seldom by over 0.3. Alloys and other metal-rich compounds of Cr are left out in r²SCAN+U, and one of them might lower the mixture."]}, "run_times": {"this_property": ["HSE06 single point with band energies, 2 runs (16 atoms, 32 k-points, spin-polarised): 21 s (bands at 1 k-point) and 43 s (bands at 4 k-points) on 16 vCPUs (AMD EPYC).", "PBEsol+U single point (16 atoms, 8 k-points, spin-polarised): 8 s on 4 vCPUs (AMD EPYC).", "HSE06 single point (16 atoms, 32 k-points, spin-polarised): 22 s on 16 vCPUs (AMD EPYC).", "Together these used 23 vCPU-minutes."]}}